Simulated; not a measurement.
{"formula": "HgGa2S4", "space_group": "I-4", "property": "effective masses", "method": {"name": "r²SCAN without spin–orbit coupling or phonons, as the bare bands' conductivity masses, averaged over each edge's carriers at 300 K", "program": "The DFT code and BoltzTraP2 26.3.1", "known_error": "In our tests against HSE06 with spin–orbit coupling, r²SCAN's mean masses were 8% off for the electrons of 12 semiconductors and 13% off for the holes of nine, which were mostly too light."}, "notes": ["A carrier's mass is the harmonic mean over directions.", "The distance to the next band is the least at one k-point, among the states within 0.1 eV of the edge.", "Spin–orbit coupling on its heavy atoms can change the masses markedly.", "Spin–orbit coupling splits a degenerate valence top, and can make the holes' density-of-states mass lighter.", "The remaining notes are on the crystal's structure and ground state.", "The gap in r²SCAN is typically 20 to 30% too narrow, by our tests."], "caution": "The crystal's structure or ground state is in some doubt; see the notes after the results.", "structure": {"cell": {"a": 5.588, "c": 10.26}, "sites": [["Hg", "2a", 0, 0, 0], ["Ga", "2b", 0, 0, 0.5], ["Ga", "2c", 0, 0.5, 0.25], ["S", "8g", 0.2306, 0.2269, 0.6365]], "relaxed_in": "r²SCAN", "starting_structure": "a measured one from the Crystallography Open Database"}, "values": {"electron_mass_mₑ": 0.23, "electron_masses_by_direction_mₑ": {"in the ab plane": 0.2, "along c": 0.29}, "electron_density_of_states_mass_mₑ": 0.22, "effective_density_of_conduction_states_at_300_K_per_cm3": 2.6e+18, "conduction_bottom_at": "Γ", "distance_to_the_next_conduction_band_eV": 1.87, "hole_mass_mₑ": 1.3, "hole_masses_by_direction_mₑ": {"in the ab plane": 1.4, "along c": 1.1}, "hole_density_of_states_mass_mₑ": 3.3, "effective_density_of_valence_states_at_300_K_per_cm3": 1.5e+20, "valence_top_at": "Γ", "distance_to_the_next_valence_band_eV": 0.0}, "ground_state": {"method": "r²SCAN", "program": "dft", "energy_above_hull_meV_per_atom": 0, "magnetic_order": "none"}, "notes_on_the_results": {"notes": ["Two bands meet at the valence top.", "The remaining notes are on the crystal's structure and ground state.", "Learned potentials relaxed some other structures of this formula and put them higher, and DFT didn't calculate them, so one may still be lower."]}, "run_times": {"this_property": ["r²SCAN single point with band energies, 2 runs (7 atoms, 4×4×4 k-mesh): 8 s (bands at 67 k-points) and 10 s (bands at 115 k-points) on 4 vCPUs (AMD EPYC).", "r²SCAN single point with band energies, 4 runs (7 atoms, 4×4×4 k-mesh): from 7 s (bands at 260 k-points) to 12 s (bands at 292 k-points) on 16 vCPUs (AMD EPYC), summing to 34 s.", "BoltzTraP2, band interpolation and Boltzmann transport (7 atoms, 4 bands, 702 irreducible k-points): 34 s on 4 vCPUs (Intel Xeon).", "Together these used 13 vCPU-minutes."]}}